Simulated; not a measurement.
{"formula": "Ni2IrSe6", "space_group": "C2/m", "property": "optical response and colour of a metal", "method": {"name": "r²SCAN+rVV10", "program": "dft", "known_error": "In our tests on 21 metals, its reflectance near 633 nm missed the measured one by 4 percentage points in the median, but by 19 to 28 in copper, TiN and AuAl₂, and in an earlier test by 38 in VN."}, "notes": ["The spectrum is that of independent particles, without local fields or spin–orbit coupling. The free electrons' damping isn't calculated, but taken as 0.1 eV. The transitions between bands are smeared by 0.1 eV, and their lifetimes, which would smooth peaks and dips, are left out.", "A reflectance is a flat surface's at normal incidence, and the colour is that of its mirror reflection in daylight. They and ε are means over polarisations. The film is free-standing and has that mean ε, and the sunlight is AM1.5G. The sphere is far smaller than the wavelength, and a value for a range is a mean over photon energy.", "Local fields would change ε most for light polarised perpendicular to its layers.", "The lowest plasmon is taken as the first energy at which ε₁ rises through zero with an ε₂ under 2, or under 5 if that zero is sharp. The strongest peak of energy loss can lie far higher. Over 8 eV ε₁ often grazes zero, so the plasmon can be many eV wide, and another zero could have counted. Its energy hasn't been tested against measurement."], "structure": {"cell": {"a": 11.843, "b": 3.608, "c": 7.94, "beta": 96.64}, "sites": [["Ni", "4i", 0.3294, 0, 0.6659], ["Ir", "2a", 0, 0, 0], ["Se", "4i", 0.1429, 0, 0.52], ["Se", "4i", 0.197, 0, 0.1419], ["Se", "4i", 0.4765, 0, 0.2052]], "relaxed_in": "r²SCAN+rVV10", "starting_structure": "a calculated one from the Alexandria database"}, "values": {"unscreened_plasma_energy_of_free_electrons_eV": 3.05, "least_unscreened_plasma_energy_over_polarisations_eV": 2.43, "polarisation_of_plasmon_and_onset": "in the direction in which the crystal conducts best", "lowest_plasmon_eV": 21.69, "interband_onset_eV": null, "reflectance_percent": {"450 nm": 48, "550 nm": 55, "633 nm": 60, "650 nm": 60}, "permittivity_at_633_nm": {"ε1": -6.2, "ε2": 19}, "interband_ε2": {"0.5 eV": 47, "0.75 eV": 46, "1 eV": 41, "1.25 eV": 34, "1.5 eV": 27, "2 eV": 18, "3 eV": 9.1, "5 eV": 4.5}, "plasmonic_quality_−ε1/ε2_at_633_nm": 0.32, "colour_CIELAB": {"L*": 80, "a*": 0, "b*": 8, "C*": 8}, "sunlight_absorbed_by_an_opaque_piece_percent": 42, "daylight_through_a_10_nm_film_percent": 28, "width_of_hyperbolic_range_eV": 0.0, "absorption_of_a_small_sphere_in_water_um2_per_um3": {"400 to 700 nm": 21, "700 to 1350 nm": 4.6}, "mean_interband_ε2_from_800_to_2500_nm": 39}, "ground_state": {"method": "r²SCAN+rVV10", "program": "dft", "energy_above_hull_meV_per_atom": 21, "magnetic_order": "none"}, "notes_on_the_results": {"notes": ["The free electrons' plasma energy is 3.05 eV (3.4 along b, 3.3 at 32° from c and 2.4 at 25° from a). The plasmon is given for light polarised in the direction in which the crystal conducts best. That polarisation's ε₁ first rises through zero at 0.46 eV, but with an ε₂ of 67 that is too damped to count as a plasmon. The lowest zero that is sharp, or has little loss, is the plasmon at 21.69 eV.", "For light polarised in the direction in which the crystal conducts best, the ε₂ of the transitions between bands is already over 1 at 0.3 eV, the lowest energy that is looked at, so no onset is given. A clear window, in which it stays under 1 just above the plasmon, is looked for only where the plasmon lies under 5 eV.", "At 633 nm, by axis, ε is −9.8 + 20i at 35° from c, −8.7 + 19i along b and −0.21 + 19i at 29° from a. Depending on the polarisation, the reflectance runs from 53 to 65%, a contrast of 12 points.", "Between 0.5 and 5 eV, a small sphere of it in water absorbs with its most prominent peak at 4.96 eV, where its cross-section for each volume is 91 μm² per μm³ and ε is −1.4 + 4.2i for the polarisation that absorbs most. The sphere's plasmon needs ε₁ near −3.5 and a small ε₂.", "From 2.91 eV to 4.13 eV, ε₁ is negative for one polarisation and positive for another, and that is the widest of several such stretches. But to count as hyperbolic it has to be larger in size than ε₂ in both, and no such range is 0.05 eV wide. Within that stretch it comes nearest at 3.88 eV, where ε is −2.4 + 7.9i along b and 4.7 + 11i at 29° from a."]}, "run_times": {"this_property": ["r²SCAN+rVV10 single point with independent-particle optics (9 atoms, 384 k-points, 140 bands, k·p interpolation between the k-points): 59 s on 16 vCPUs (AMD EPYC)."]}}